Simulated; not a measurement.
{"step": "CCHCH2CHCCHCH2CO* → CCHCH2CHCCHCHCO* + H*", "face": "Pt(111)", "about": "Part of a network of reactions for the thermal atomic layer deposition of Pt on itself. The slab was cut from the crystal at rev-vdW-DF2's lattice (a = 3.954 Å), and is 6.8 Å thick, with its lowest 50% of atoms held. In rev-vdW-DF2's tests of this slab with Cl, CO and an adatom, a finer k-mesh than the energies' moved an energy of adsorption by up to 0.02 eV (1.5%), a wider cell (where the site was the same) by 0.03 eV (1.7%), and more held layers by 0.04 eV (2.7%), where the percentages are of those energies' mean size.", "method": "Plane-wave PAW DFT in our DFT code. rev-vdW-DF2 made the structures and vibrations, from starts that learned potentials proposed, and r²SCAN+rVV10, optB88-vdW and RPBE are single points on those structures. optB88-vdW is close kin to rev-vdW-DF2, so their agreement shows little, and RPBE has no dispersion, so it binds large fragments too weakly. A star marks what is adsorbed. Each fragment is alone in its cell on a clean face, where a film that grows is crowded and rough. Energies are electronic, with no zero-point energy unless they say so. The slab is Pt76, with its lowest 38 atoms held, in a cell of 1.29 nm² by 25 Å, with a dipole correction. Its k-mesh is 2×2 shifted for structures and 3×3 shifted for energies, which are extrapolated from a Gaussian smearing of 0.2 eV. Each energy had a search for lower electronic states. rev-vdW-DF2's also tested for a magnet, and the other methods have spin only where it found one. Wavenumbers are with the slab held still, so by the reduced mass the stretch of a bond to one of its atoms is too low, by up to about half where that atom is much the lighter. Reactants and products are each at their lowest found, and apart, from runs that aren't among those timed here. Atoms count as bonded within 1.22 times the sum of their covalent radii plus 0.1 Å, and hollows of different stacking aren't told apart.", "search": "The learned potential PET-MAD began 18 scans and 40 guesses with the bonds half made, and refined the lowest, which it also tried at 24 other places. Another learned potential climbed from 32 copies of the lowest tops. DFT tried 2 of the lowest paths, and a lower one may exist. Moves between sites and conformers are taken to be faster than the step. One calculator jumped between all these structures, which is the likely cause of any warning on its trajectory's energy.", "known_errors": ["Against 15 barriers of small molecules on Ru, Rh, Ir and NiAl, derived from measurements (three are those of functionals that match molecular beams, one of them RPBE), the mean absolute error was 0.41 eV (46% of the mean size) in rev-vdW-DF2, 0.50 (55%) in r²SCAN+rVV10, 0.35 (39%) in optB88-vdW and 0.16 (18%) in RPBE. On average rev-vdW-DF2 put the 7 from the gas 0.56 eV (77%) too low, the 5 splittings on the surface 0.29 eV (31%) too low and the 3 recombinations 0.28 eV (22%) too high. In rev-vdW-DF2, 29 differences between them of over 0.2 eV (0.87 on average) were 58% off, and 86% had the right sign. So rev-vdW-DF2 missed our pass mark (0.2 eV and 25%, with differences under 50% off and 85% right in sign). RPBE met it. Trends between faces are barely tested. No measured case had a halogen, a precursor or a large ligand, or was on Mo or a silicide.", "A random 162 steps were searched again on PET-MAD alone, about three times as hard and from another seed. In rev-vdW-DF2 its top was over 0.1 eV lower (about 14% of a typical barrier) in 24, and that much higher in 11. Only 10 of the lower ones were converged saddles that lead to the products, and those were at most 0.5 eV lower.", "As a test of the program alone, VASP made r²SCAN+rVV10 single points on the same structures for 1099 steps of smaller fragments without spin. Its barriers differed from our DFT code's by a mean 0.004 eV (0.6% of their mean size), and by at most 0.03."], "outcome": "The top is a saddle that was converged on DFT's forces, with a negative curvature along its mode. DFT relaxations from its two sides gave the structures before and after it. Those could stop at 0.05 eV/Å, so either may be a shelf and no true minimum.", "top_above_the_reactants_eV": {"rev-vdW-DF2": 0.84, "r²SCAN+rVV10": 0.83, "optB88-vdW": 0.96, "RPBE": 0.97, "range": "0.14 eV, 16% of their mean size (0.13 eV without RPBE)"}, "reaction_energy_eV": {"rev-vdW-DF2": -0.18, "r²SCAN+rVV10": -0.28, "optB88-vdW": -0.06, "RPBE": -0.03, "range": "0.25 eV, 182% of their mean size (0.22 eV without RPBE)", "signs": "too near zero to tell"}, "rates": {"about": "By transition-state theory, at kT/h over the highest in free energy of the top and the two sides, with no tunnelling, diffusion or count of equivalent paths. Where two fragments meet, a constant is per site, and is to be multiplied by both coverages. The adsorbate's atoms vibrate harmonically on a rigid slab, with imaginary modes and those under 50 cm⁻¹ raised to that, which understates the entropy of what is loosely bound.", "°C": [200, 300, 400], "forward": {"rev-vdW-DF2_zero_point_change_to_the_top_eV": -0.16, "rev-vdW-DF2_prefactor_over_the_top_at_300_°C_per_s": "5.5e+12", "log10_rate_constant_per_s": {"rev-vdW-DF2": [5.4, 6.8, 7.7], "r²SCAN+rVV10": [5.6, 6.9, 7.8], "optB88-vdW": [4.2, 5.7, 6.8], "RPBE": [4.0, 5.6, 6.7], "range": [1.6, 1.3, 1.1], "range_without_RPBE": [1.4, 1.2, 1.0]}}, "backward": {"rev-vdW-DF2_zero_point_change_to_the_top_eV": 0.02, "rev-vdW-DF2_prefactor_over_the_top_at_300_°C_per_s": "1.2e+13", "log10_rate_constant_per_s": {"rev-vdW-DF2": [1.9, 3.9, 5.3], "r²SCAN+rVV10": [1.1, 3.2, 4.7], "optB88-vdW": [2.0, 3.9, 5.3], "RPBE": [2.1, 4.0, 5.4], "range": [1.0, 0.8, 0.7], "range_without_RPBE": [0.9, 0.7, 0.6]}}}, "in_rev-vdW-DF2": {"apart": {"CCHCH2CHCCHCH2CO*": "C to 3 Pt; C to 1 Pt (×4); C to 2 Pt", "CCHCH2CHCCHCHCO*": "C to 3 Pt; C to 1 Pt (×5); C to 2 Pt", "H*": "H to 3 Pt"}, "along_the_path": {"before": {"eV_against_the_top_on_the_structures_mesh": -0.82, "parting_C12–H13_Å": 1.11, "bonded": "C to 3 Pt; C to 1 Pt (×4); C to 2 Pt"}, "top": {"eV_against_the_top_on_the_structures_mesh": 0.0, "parting_C12–H13_Å": 1.51, "bonded": "C to 3 Pt; C to 1 Pt (×5); C to 2 Pt; H to 1 Pt"}, "after": {"eV_against_the_top_on_the_structures_mesh": -0.92, "parting_C12–H13_Å": 3.9, "bonded": "C to 3 Pt; C to 1 Pt (×5); C to 2 Pt; H to 2 Pt"}}, "at_the_top": {"bonds_to_the_slab_Å": {"C1–Pt(s)": [1.96, 2.0, 2.12], "C2–Pt(s)": [2.19], "C7–Pt(s)": [2.1], "C9–Pt(s)": [2.03, 2.25], "C10–Pt(s)": [2.14], "C12–Pt(s)": [2.28], "H13–Pt(s)": [1.61], "C15–Pt(s)": [1.99]}, "own_bonds_Å": {"C1–C2": 1.41, "C2–C4": 1.51, "C4–C7": 1.53, "C7–C9": 1.47, "C9–C10": 1.43, "C10–C12": 1.5, "C12–C15": 1.53, "C15–O16": 1.2}, "bader_charge_e": -0.2, "bader_charges_e": {"C1": -0.24, "C2": -0.03, "C4": 0.06, "C7": -0.03, "C9": -0.14, "C10": -0.04, "C12": -0.06, "C15": 0.94, "O16": -1.06}, "work_function_eV": {"clean": 5.95, "with_it": 4.97}, "d_band_centre_of_the_bonded_atoms_when_clean_eV": -2.18, "largest_move_of_a_slab_atom_Å": 0.23, "wavenumbers_cm-1": "788i 72 156 212 220 259 295 340 354 370 384 427 446 456 482 493 553 597 617 679 740 835 852 874 896 933 964 988 1004 1098 1114 1159 1168 1181 1190 1254 1314 1362 1368 1404 1697 2040 2851 2889 2948 2965 2970 3026", "structure_Å": "C1 0.00 0.00 1.16; C2 -0.52 0.92 2.10; H3 -1.43 0.64 2.63; C4 0.33 1.97 2.78; H5 0.63 1.57 3.77; H6 -0.30 2.86 2.98; C7 1.59 2.42 2.05; H8 2.10 3.22 2.62; C9 2.51 1.35 1.62; C10 3.86 1.26 2.07; H11 4.19 2.02 2.79; C12 4.65 -0.02 2.17; H13 4.00 -1.29 1.68; H14 4.48 -0.53 3.14; C15 6.14 0.28 2.04; O16 6.93 0.21 2.94; Pt(s) 1.74 0.14 0.19; Pt(s) -0.65 -1.54 0.13; Pt(s) -1.03 1.47 0.04; Pt(s) 1.30 3.09 0.08; Pt(s) 4.00 1.97 0.05; Pt(s) 4.31 -0.97 0.13; Pt(s) 6.54 0.79 0.15"}}, "run_times": ["a search for a fragment's poses with the learned potential PET-MAD (92 atoms): 1,130 s on 16 vCPUs (AMD EPYC).", "a search for a step's saddles with the learned potential PET-MAD (92 atoms): 730 s on 16 vCPUs (AMD EPYC).", "rev-vdW-DF2 search for a saddle and its ends in our DFT code, with the learned potential PET-MAD choosing the steps (92 atoms): 1,283 s on 16 vCPUs (AMD EPYC).", "rev-vdW-DF2 relaxation of a slab in our DFT code (76 atoms): 85 s on 16 vCPUs (Intel Xeon).", "rev-vdW-DF2 single point on a slab in our DFT code, with a search for lower electronic states, 3 runs (76 to 92 atoms): 26 to 606 s each on 16 vCPUs (AMD EPYC).", "r²SCAN+rVV10 single point on a slab in our DFT code, with a search for lower electronic states, 2 runs (76 to 92 atoms): 201 to 831 s each on 16 vCPUs (AMD EPYC, Intel Xeon).", "optB88-vdW single point on a slab in our DFT code, with a search for lower electronic states, 2 runs (76 to 92 atoms): 106 to 118 s each on 16 vCPUs (AMD EPYC, Intel Xeon).", "RPBE single point on a slab in our DFT code, with a search for lower electronic states, 2 runs (76 to 92 atoms): 88 to 122 s each on 16 vCPUs (AMD EPYC, Intel Xeon).", "searches for saddles and their ends with a learned potential, and not DFT (92 atoms): 15 s on one shared H100.", "rev-vdW-DF2 force constants of an adsorbate by finite differences in our DFT code, 3 runs (92 atoms): 961 to 1,871 s each on 16 vCPUs (Intel Xeon)."]}